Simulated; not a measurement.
{"material": "amorphous Sb₄₂Ge₂₂Se₃₆", "nominal_atomic_percent": {"Ge": 22.0, "Sb": 42.0, "Se": 36.0}, "how_its_cells_were_made": "A learned potential (a NEP) cooled 6 melts of about 100 atoms (starting temperature 1200 K) at 0.7 K/ps, under 0.3 GPa, and another, PET-MAD, annealed them. VASP, in r²SCAN+rVV10 without spin, then relaxed each glass's atoms and volume at 0 K. The melts were cooled under a load, which was chosen to bring six trial glasses near their measured densities. So fast a quench leaves more disorder than a real glass has, and the composition may really crystallise or unmix.", "cell": "Number 6 of 6. One cell's values scatter about the glass's.", "atoms_in_the_cell": {"Ge": 22, "Sb": 42, "Se": 36}, "structure": {"method": "A learned potential's quench, last relaxed in r²SCAN+rVV10 by our DFT code.", "cubic_cell_side_angstrom": 14.31, "positions_angstrom": {"Ge": [[5.84, 7.64, 4.93], [13.42, 3.69, 11.89], [1.87, 10.28, 2.27], [2.66, 9.54, 5.2], [5.69, 5.06, 7.45], [5.45, 9.04, 10.39], [1.34, 12.87, 14.18], [1.88, 7.09, 6.0], [12.72, 1.99, 5.33], [13.67, 10.62, 9.66], [6.52, 10.06, 8.36], [6.65, 2.7, 10.08], [8.35, 9.27, 13.53], [5.07, 2.95, 3.02], [11.08, 8.46, 3.91], [6.58, 11.8, 12.48], [0.16, 2.91, 8.31], [14.23, 11.06, 13.25], [7.01, 1.59, 3.79], [9.03, 3.01, 9.47], [2.84, 4.97, 9.78], [3.51, 6.27, 7.75]], "Sb": [[9.61, 13.21, 5.81], [7.3, 1.15, 6.42], [9.41, 0.5, 10.71], [4.26, 13.29, 2.73], [3.15, 0.57, 11.85], [10.17, 0.07, 2.81], [5.15, 2.43, 7.83], [9.34, 10.25, 2.87], [11.9, 9.64, 6.28], [6.6, 0.44, 11.62], [13.81, 8.49, 14.03], [2.46, 5.84, 3.65], [12.67, 14.13, 11.35], [7.88, 8.32, 6.8], [5.32, 7.35, 12.55], [12.67, 4.56, 4.77], [2.05, 4.93, 13.86], [0.37, 4.02, 2.76], [3.03, 8.29, 9.45], [3.97, 6.47, 1.14], [0.08, 9.05, 7.59], [7.5, 1.64, 14.18], [9.29, 3.19, 6.78], [8.64, 5.88, 2.86], [0.09, 5.21, 6.97], [12.34, 12.3, 5.29], [13.29, 6.85, 9.21], [7.25, 6.5, 8.96], [11.18, 2.55, 13.5], [3.38, 12.81, 7.22], [9.69, 5.47, 10.56], [4.13, 3.01, 13.28], [10.64, 6.33, 0.71], [10.12, 9.42, 8.63], [5.15, 4.71, 11.17], [0.53, 0.83, 13.09], [1.71, 1.71, 3.98], [12.9, 7.25, 2.25], [9.6, 12.57, 8.72], [9.89, 14.31, 14.17], [3.56, 3.65, 5.07], [1.58, 6.56, 11.45]], "Se": [[4.37, 14.18, 5.24], [7.01, 12.38, 8.79], [6.63, 10.46, 0.31], [12.05, 5.66, 12.02], [1.54, 11.67, 5.83], [4.05, 10.18, 3.22], [11.68, 3.78, 1.34], [6.37, 5.22, 5.16], [13.15, 12.87, 9.06], [8.86, 3.68, 13.11], [1.15, 10.73, 11.21], [11.12, 1.31, 6.94], [4.52, 10.97, 11.43], [12.15, 12.17, 12.96], [0.46, 9.26, 3.84], [8.33, 10.98, 5.24], [12.69, 0.74, 3.27], [2.11, 2.63, 9.69], [9.05, 2.55, 2.99], [11.94, 9.31, 10.65], [3.48, 1.51, 1.83], [7.75, 6.94, 13.31], [3.71, 13.12, 13.83], [2.05, 8.96, 0.29], [12.56, 2.69, 9.75], [7.16, 8.04, 2.84], [6.84, 13.85, 2.49], [10.47, 9.25, 0.24], [9.96, 6.65, 4.96], [5.83, 4.6, 1.44], [4.43, 10.44, 7.19], [0.35, 1.18, 6.58], [1.06, 12.55, 2.22], [8.35, 10.36, 11.44], [10.81, 6.49, 8.34], [11.68, 11.67, 2.84]]}}, "density": {"method": "The volume that VASP's r²SCAN+rVV10 gave after the learned potential's quench.", "known_error": "It was about 4% under the measured density in 32 chalcogenide glasses and films.", "g_per_cm3": 5.41}, "thermal_conductivity": {"method": "Calculated by the harmonic theory of Allen and Feldman, in r²SCAN+rVV10 without spin, by our plane-wave PAW DFT code. That relaxed the cell's atoms again at its volume, to 0.003 eV/Å, and found its force constants by perturbation theory, at 300 eV and Γ. They were interpolated to 4×4×4 wavevectors. The long-ranged forces of the Born charges are left out in this cell, and the levels there are smeared by 0.05 eV. A mode's diffusivity sums its couplings to the others by the heat flux, and we gave that sum's delta function a Gaussian's standard deviation of 0.36 meV, which is four spacings of the lower half of the modes. The modes have Bose–Einstein statistics, and the structure is frozen at every temperature. Anharmonicity, the long free paths of sound waves, any electrons' heat and a film's interfaces are left out.", "known_error": "It usually reads low, and it failed its check on changes. For about 35 chalcogenide glasses and films at room temperature, it gave a median of about 0.75 of the measured value, and 0.6 to 1.15 for eight in ten. Most bulk selenides read about 0.7, as did Ge₂Sb₂Te₅, the best-measured film, while one laboratory's films and two Te-rich glasses mostly read high. It followed the changes among bulk Ge–Ga–Se glasses, but among like tellurides it did worse than assuming none. Other temperatures are unchecked, and many such glasses soften or crystallise below 600 K.", "at_300_k_w_per_m_k": 0.16, "along_x_y_and_z_at_300_k_w_per_m_k": [0.15, 0.159, 0.172], "by_temperature_w_per_m_k": {"100 K": 0.148, "150 K": 0.155, "200 K": 0.158, "250 K": 0.16, "300 K": 0.16, "400 K": 0.161, "500 K": 0.162, "600 K": 0.162}, "notes_on_the_results": {"cautions": ["Its response to a field was very uneven, or off by over 10% by the program's estimate, so it was run again without the field."]}}, "run_times": ["r²SCAN+rVV10 relaxation, perturbation theory with a field and Allen–Feldman sums in our DFT code (100 atoms): 1,109 s on 16 vCPUs (AMD EPYC).", "r²SCAN+rVV10 relaxation, perturbation theory and Allen–Feldman sums in our DFT code (100 atoms): 980 s on 16 vCPUs (AMD EPYC)."]}